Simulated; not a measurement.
{"formula": "LuNiP", "space_group": "P6_3/mmc", "property": "plasma frequency and Fermi velocity", "method": {"name": "r²SCAN", "program": "The DFT code and BoltzTraP2 26.3.1", "known_error": "In our tests on 28 metals, its plasma frequencies missed the measured ones by 13% in the median and were mostly too high, most of all in the magnets Fe and FeSn, at 1.7 and 2.6 times the measured."}, "notes": ["BoltzTraP2 interpolated the bands from 10400 irreducible k-points. The sums over the Fermi surface are at 300 K, without spin–orbit coupling. The plasma frequency is Drude's, unscreened. All electrons are taken to have one mean free path λ, which isn't calculated. Correlations that make electrons heavier are left out."], "structure": {"cell": {"a": 3.828, "c": 15.004}, "sites": [["Lu", "2a", 0, 0, 0], ["Lu", "2b", 0, 0, 0.25], ["Ni", "4f", "1/3", "2/3", 0.1302], ["P", "4f", "1/3", "2/3", 0.6217]], "relaxed_in": "r²SCAN", "starting_structure": "a calculated one from the Materials Project"}, "values": {"plasma_frequency_eV": 3.9, "rms_fermi_velocity_1e5_m_per_s": 4.85, "resistivity_times_mean_free_path_1e-16_ohm_m2": 16.6, "lowest_plasma_frequency_eV": 3.59, "highest_plasma_frequency_eV": 4.04, "resistivity_times_mean_free_path_along_best_axis_1e-16_ohm_m2": 16.5, "resistivity_times_mean_free_path_along_worst_axis_1e-16_ohm_m2": 16.9}, "ground_state": {"method": "r²SCAN", "program": "dft", "energy_above_hull_meV_per_atom": 0, "magnetic_order": "none"}, "notes_on_the_results": {"notes": ["The plasma frequency is 4.04 eV in the ab plane and 3.59 along c, with a root mean square of 3.90. On their own k-mesh, these sums have 0.39 states per eV and atom at the Fermi level.", "The resistivity times λ is 16.5 × 10⁻¹⁶ Ω m² in the ab plane and 16.9 along c, with a harmonic mean of 16.6."]}, "run_times": {"this_property": ["r²SCAN single point with band energies (12 atoms, 300 k-points, bands at 38 k-points): 18 s on 4 vCPUs (AMD EPYC).", "r²SCAN single point with band energies, 33 runs (12 atoms, 300 k-points): from 11 s (bands at 99 k-points) to 39 s (bands at 694 k-points) on 16 vCPUs (AMD EPYC), summing to 16 min.", "BoltzTraP2, band interpolation and Boltzmann transport, 5 runs (12 atoms, 10 bands): from 5 s (38 irreducible k-points) to 25 s (1,519 irreducible k-points) on 4 vCPUs (Intel Xeon), summing to 51 s.", "BoltzTraP2, band interpolation and Boltzmann transport, 2 runs (12 atoms, 10 bands): 1.8 min (3,672 irreducible k-points) and 16 min (10,400 irreducible k-points) on 32 vCPUs.", "Together these used 14 vCPU-hours."]}}